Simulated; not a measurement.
{"formula": "C9H9ClO3", "space_group": "P2_1", "property": "band gap", "method": {"name": "HSE06, without phonons or spin–orbit coupling, but for the values that name the coupling", "program": "dft", "known_error": "In our tests on crystals of molecules or rare-gas atoms, HSE06's gap was 2 to 4.6 eV narrower than our G₀W₀'s and 3.8 narrower than one measured band gap, though 0.3 above one edge of absorption."}, "notes": ["Coordinates of k are in the reciprocal axes of the conventional cell."], "values": {"band_gap_eV": 4.3, "gap_type": "indirect, but nearly direct", "valence_top_at": "Γ", "conduction_bottom_at": "zone-boundary point k = (0, 0, 0.5)", "least_direct_gap_eV": 4.32, "least_direct_gap_at": "Γ", "band_gap_with_spin_orbit_eV": 4.3}, "structure": {"cell": {"a": 6.169, "b": 6.873, "c": 10.479, "beta": 104.33}, "sites": [["C", "2a", 0.009, 0, 0.0097], ["C", "2a", 0.0218, 0.0444, 0.882], ["C", "2a", 0.0867, 0.4278, 0.4135], ["C", "2a", 0.179, 0.5878, 0.3418], ["C", "2a", 0.195, 0.0194, 0.114], ["C", "2a", 0.2249, 0.1007, 0.858], ["C", "2a", 0.3956, 0.0817, 0.09], ["C", "2a", 0.4128, 0.1204, 0.9631], ["C", "2a", 0.4216, 0.6256, 0.4129], ["H", "2a", 0.0682, 0.1526, 0.432], ["H", "2a", 0.0793, 0.7188, 0.3439], ["H", "2a", 0.1489, 0.452, 0.9739], ["H", "2a", 0.1836, 0.99, 0.2135], ["H", "2a", 0.242, 0.1325, 0.7598], ["H", "2a", 0.4369, 0.6557, 0.5168], ["H", "2a", 0.43, 0.667, 0.0551], ["H", "2a", 0.4826, 0.7514, 0.3683], ["H", "2a", 0.4763, 0.999, 0.5961], ["O", "2a", -0.0057, 0.461, 0.5026], ["O", "2a", 0.1242, 0.2525, 0.3771], ["O", "2a", 0.1766, 0.5335, 0.2112], ["Cl", "2a", 0.3705, 0.6066, 0.7781]], "relaxed_in": "r²SCAN+rVV10", "starting_structure": "a measured one from the Crystallography Open Database"}, "ground_state": {"method": "r²SCAN+rVV10", "program": "dft", "energy_above_hull_meV_per_atom": 217, "band_gap_eV": 3.39, "magnetic_order": "none"}, "notes_on_the_results": {"notes": ["Spin–orbit coupling doesn't change the gap in r²SCAN on this structure, and so is taken not to change HSE06's."]}, "run_times": {"this_property": ["HSE06 single point with band energies (44 atoms, 12 k-points, bands at 7 k-points): 31 s on 16 vCPUs (AMD EPYC).", "r²SCAN single point (44 atoms, 24 k-points): 19 s on 4 vCPUs (AMD EPYC).", "r²SCAN single point (44 atoms, 90 k-points): 16 s on 16 vCPUs (AMD EPYC).", "r²SCAN single point with band energies, 3 runs (44 atoms, 24 k-points): from 8 s (bands at 10 k-points) to 20 s (bands at 76 k-points) on 16 vCPUs (AMD EPYC), summing to 41 s.", "r²SCAN+SOC single point with band energies (44 atoms, 24 k-points, with a search for the band edges over many further k-points): 1.8 min on 16 vCPUs (AMD EPYC).", "Together these used 54 vCPU-minutes.", "Of these, the runs added for a study of the band edges with spin–orbit coupling (methods run: r²SCAN, r²SCAN+SOC) used 46 vCPU-minutes.", "A calculation may also rest on runs that weren't added for it."]}}